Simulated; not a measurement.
{"formula": "CaY2GaN", "space_group": "P4/mmm", "property": "optical response and colour of a metal", "method": {"name": "r²SCAN", "program": "dft", "known_error": "In our tests on 21 metals, its reflectance near 633 nm missed the measured one by 4 percentage points in the median, but by 19 to 28 in copper, TiN and AuAl₂, and in an earlier test by 38 in VN."}, "notes": ["The spectrum is that of independent particles, without local fields or spin–orbit coupling. The free electrons' damping isn't calculated, but taken as 0.1 eV. The transitions between bands are smeared by 0.1 eV, and their lifetimes, which would smooth peaks and dips, are left out.", "A reflectance is a flat surface's at normal incidence, and the colour is that of its mirror reflection in daylight. They and ε are means over polarisations. The film is free-standing and has that mean ε, and the sunlight is AM1.5G. The sphere is far smaller than the wavelength, and a value for a range is a mean over photon energy."], "caution": "Some of these results are doubtful; see the notes after them.", "structure": {"cell": {"a": 4.767, "c": 4.74}, "sites": [["Ca", "1a", 0, 0, 0], ["Y", "2e", 0, 0.5, 0.5], ["Ga", "1c", 0.5, 0.5, 0], ["N", "1b", 0, 0, 0.5]], "relaxed_in": "r²SCAN", "starting_structure": "a calculated one from the Alexandria database"}, "values": {"unscreened_plasma_energy_of_free_electrons_eV": null, "polarisation_of_plasmon_and_onset": "none, as they are those of the mean ε", "lowest_plasmon_eV": null, "interband_onset_eV": null, "reflectance_percent": {"450 nm": 46, "550 nm": 47, "633 nm": 43, "650 nm": 42}, "permittivity_at_633_nm": {"ε1": 11, "ε2": 14}, "interband_ε2": {"0.5 eV": 23, "0.75 eV": 15, "1 eV": 13, "1.25 eV": 12, "1.5 eV": 13, "2 eV": 14, "3 eV": 12, "5 eV": 7.0}, "colour_CIELAB": {"L*": 73, "a*": -3, "b*": -1, "C*": 3}, "sunlight_absorbed_by_an_opaque_piece_percent": 56, "daylight_through_a_10_nm_film_percent": 26, "width_of_hyperbolic_range_eV": 0.0, "absorption_of_a_small_sphere_in_water_um2_per_um3": {"400 to 700 nm": 14, "700 to 1350 nm": 4.7}, "mean_interband_ε2_from_800_to_2500_nm": 14}, "ground_state": {"method": "r²SCAN", "program": "dft", "energy_above_hull_meV_per_atom": 42, "magnetic_order": "none"}, "notes_on_the_results": {"notes": ["In this method it is a semimetal, whose few free carriers depend on how the Fermi level is smeared. Their plasma energy comes out about 1.0 eV (0.9 across c and 1.1 along c), which is too rough to count as a value, and the plasmon gets none either.", "Up to 8 eV, the mean ε₂ of the transitions between bands has local peaks of 18 at 2.3 eV, 9.6 at 4.8 eV and 3.6 at 7.0 eV. It is already over 1 at 0.3 eV, the lowest energy that is looked at, so no onset is given.", "The absorption of a small sphere of it in water has no strong, clear peak between 0.5 and 5 eV, but rises to 76 μm² per μm³ by 5 eV. The sphere's plasmon needs ε₁ near −3.5 and a small ε₂.", "From 3.50 eV to 4.77 eV, ε₁ is negative for one polarisation and positive for another, and that is the widest of several such stretches. But to count as hyperbolic it has to be larger in size than ε₂ in both, and no such range is 0.05 eV wide. Within that stretch it comes nearest at 4.57 eV, where ε is 1.7 + 7.4i across c and −1.6 + 6.9i along c.", "The remaining notes are on the crystal's structure and ground state.", "The ground state's bands, in r²SCAN, touch or overlap only slightly, and that functional can close a real gap."]}, "run_times": {"this_property": ["r²SCAN single point with independent-particle optics (5 atoms, 588 k-points, 294-point k-mesh for the optics, 73 bands, k·p interpolation between the k-points): 28 s on 4 vCPUs (AMD EPYC)."]}}